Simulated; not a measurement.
{"formula": "CaGeF6", "space_group": "P312", "property": "effective masses", "method": {"name": "r²SCAN without spin–orbit coupling or phonons, as the bare bands' conductivity masses, averaged over each edge's carriers at 300 K", "program": "The DFT code and BoltzTraP2 26.3.1", "known_error": "We have no test on bands as narrow as its holes', whose masses depend strongly on the functional, and whose real carriers often hop as small polarons, while in our tests the electrons' masses of 12 semiconductors were 8% off HSE06's."}, "notes": ["A carrier's mass is the harmonic mean over directions.", "The distance to the next band is the least at one k-point, among the states within 0.1 eV of the edge.", "Values are capped at 50 mₑ. A heavier mass is only rough, and the interpolation's noise can make it far too light.", "The remaining notes are on the crystal's structure and ground state.", "The gap of a halide in r²SCAN is typically 25 to 35% too narrow, by our tests."], "caution": "The crystal's structure or ground state is in some doubt; see the notes after the results.", "structure": {"cell": {"a": 5.081, "c": 4.849}, "sites": [["Ca", "1a", 0, 0, 0], ["Ge", "1d", "1/3", "2/3", 0.5], ["F", "6l", 0.0474, 0.3768, 0.2833]], "relaxed_in": "r²SCAN", "starting_structure": "a calculated one from the Alexandria database"}, "values": {"electron_mass_mₑ": 0.69, "electron_masses_by_direction_mₑ": {"in the ab plane": 0.71, "along c": 0.65}, "electron_density_of_states_mass_mₑ": 0.68, "effective_density_of_conduction_states_at_300_K_per_cm3": 1.4e+19, "conduction_bottom_at": "Γ", "distance_to_the_next_conduction_band_eV": 2.78, "hole_mass_mₑ": "over 50", "hole_masses_by_direction_mₑ": {"in the ab plane": "over 50", "along c": 39}, "hole_density_of_states_mass_mₑ": "over 50", "valence_top_at": "M", "distance_to_the_next_valence_band_eV": 0.0}, "ground_state": {"method": "r²SCAN", "program": "dft", "energy_above_hull_meV_per_atom": 7, "magnetic_order": "none"}, "notes_on_the_results": {"notes": ["Holes, whose edge lies at M: 69 mₑ in the ab plane and 38.7 along c, with a harmonic mean of 55. Their density-of-states mass, with all bands and valleys, is 57 mₑ. At the edge's own wavevector, the next band lies 0.07 eV lower. Among the states within 0.1 eV of the edge, that vertical distance falls to zero.", "The remaining notes are on the crystal's structure and ground state.", "The crystal lies 7 meV per atom above another structure of this formula, one built by analogy with a form of CaSnF₆, in space group R-3."]}, "run_times": {"this_property": ["r²SCAN single point with band energies, 4 runs (8 atoms, 96 k-points): from 5 s (bands at 1 k-point) to 10 s (bands at 77 k-points) on 4 vCPUs, summing to 28 s.", "r²SCAN single point with band energies, 2 runs (8 atoms, 96 k-points, bands at 320 k-points): 5 to 9 s each on 16 vCPUs (AMD EPYC).", "BoltzTraP2, band interpolation and Boltzmann transport (8 atoms, 7 bands, 133 irreducible k-points): 9 s on 4 vCPUs (Intel Xeon).", "Together these used 6.2 vCPU-minutes."]}}